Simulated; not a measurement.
{"formula": "BaCa2MgZn4", "space_group": "R-3m", "property": "electric field gradients and quadrupole couplings", "method": {"name": "r²SCAN", "program": "dft", "known_error": "In our tests on 74 crystals, 83 quadrupole couplings of various elements lay typically 10% from the measured ones, and within 25% four times in five, though small ones can be far off."}, "notes": ["The gradients are for atoms at rest. Vzz is the tensor's principal value of largest size. A coupling is the size of eQVzz/h, for the isotope's tabulated quadrupole moment Q (Stone, IAEA, INDC(NDS)-0833, 2021). A site's number counts its element's sites in the structure's order."], "caution": "Some of these results are doubtful; see the notes after them.", "values": {"sites": {"Ba": {"Vzz_1e21_V_per_m2": -7.08, "asymmetry": 0.0, "isotope": "137Ba", "quadrupole_coupling_size_MHz": 40.4, "highest_NQR_line_MHz": 20.2}, "Ca": {"Vzz_1e21_V_per_m2": 2.52, "asymmetry": 0.0, "isotope": "43Ca", "quadrupole_coupling_size_MHz": 2.48, "highest_NQR_line_MHz": 0.532}, "Mg": {"Vzz_1e21_V_per_m2": -0.29, "asymmetry": 0.0, "isotope": "25Mg", "quadrupole_coupling_size_MHz": 1.4, "highest_NQR_line_MHz": 0.42}, "Zn1": {"Vzz_1e21_V_per_m2": 1.78, "asymmetry": 0.0, "Vzz_axis": "along c (towards a neighbouring Ca)", "isotope": "67Zn", "quadrupole_coupling_size_MHz": 5.25, "highest_NQR_line_MHz": 1.57}, "Zn2": {"Vzz_1e21_V_per_m2": 0.77, "asymmetry": 0.0, "Vzz_axis": "along c (towards a neighbouring Mg)", "isotope": "67Zn", "quadrupole_coupling_size_MHz": 2.28, "highest_NQR_line_MHz": 0.684}}}, "structure": {"cell": {"a": 5.032, "c": 29.177}, "sites": [["Ba", "3a", 0, 0, 0], ["Ca", "6c", 0, 0, 0.2283], ["Mg", "3b", 0, 0, 0.5], ["Zn", "6c", 0, 0, 0.1186], ["Zn", "6c", 0, 0, 0.4069]], "relaxed_in": "r²SCAN", "starting_structure": "a calculated one from the Alexandria database"}, "ground_state": {"method": "r²SCAN", "program": "dft", "energy_above_hull_meV_per_atom": 126, "magnetic_order": "none"}, "notes_on_the_results": {"notes": ["At Ba, Ca and Mg, a coarser mesh of k-points may change the gradient by up to a quarter, or by 0.04 × 10²¹ V/m² where it is small."]}, "run_times": {"this_property": ["r²SCAN single point with electric field gradients, 2 runs (8 atoms): 15 s (2,048 k-points) and 16 s (1,323 k-points) on 16 vCPUs."]}}